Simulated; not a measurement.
{"formula": "LaZrCu10", "space_group": "Pmmm", "property": "optical response and colour of a metal", "method": {"name": "r²SCAN", "program": "dft", "known_error": "In our tests on 21 metals, its reflectance near 633 nm missed the measured one by 4 percentage points in the median, but by 19 to 28 in copper, TiN and AuAl₂, and in an earlier test by 38 in VN."}, "notes": ["The spectrum is that of independent particles, without local fields or spin–orbit coupling. The free electrons' damping isn't calculated, but taken as 0.1 eV. The transitions between bands are smeared by 0.1 eV, and their lifetimes, which would smooth peaks and dips, are left out.", "A reflectance is a flat surface's at normal incidence, and the colour is that of its mirror reflection in daylight. They and ε are means over polarisations. The film is free-standing and has that mean ε, and the sunlight is AM1.5G. The sphere is far smaller than the wavelength, and a value for a range is a mean over photon energy.", "r²SCAN puts the filled d bands of Cu too high, so any transitions from them begin too low, in a true metal by some tenths of an eV. r²SCAN misplaces the f levels of La, so the transitions from or to them are unreliable.", "The lowest plasmon is taken as the first energy at which ε₁ rises through zero with an ε₂ under 2, or under 5 if that zero is sharp. The strongest peak of energy loss can lie far higher. Over 8 eV ε₁ often grazes zero, so the plasmon can be many eV wide, and another zero could have counted. Its energy hasn't been tested against measurement."], "values": {"unscreened_plasma_energy_of_free_electrons_eV": 4.25, "least_unscreened_plasma_energy_over_polarisations_eV": 3.52, "polarisation_of_plasmon_and_onset": "along a", "lowest_plasmon_eV": 11.87, "interband_onset_eV": null, "reflectance_percent": {"450 nm": 49, "550 nm": 55, "633 nm": 58, "650 nm": 59}, "permittivity_at_633_nm": {"ε1": -5.2, "ε2": 13}, "interband_ε2": {"0.5 eV": 97, "0.75 eV": 64, "1 eV": 40, "1.25 eV": 27, "1.5 eV": 17, "2 eV": 13, "3 eV": 11, "5 eV": 6.8}, "plasmonic_quality_−ε1/ε2_at_633_nm": 0.39, "colour_CIELAB": {"L*": 79, "a*": 3, "b*": 5, "C*": 6}, "sunlight_absorbed_by_an_opaque_piece_percent": 34, "daylight_through_a_10_nm_film_percent": 33, "width_of_hyperbolic_range_eV": 0.0, "absorption_of_a_small_sphere_in_water_um2_per_um3": {"400 to 700 nm": 22, "700 to 1350 nm": 4.4}, "mean_interband_ε2_from_800_to_2500_nm": 44}, "structure": {"cell": {"a": 4.053, "b": 4.976, "c": 8.663}, "sites": [["La", "1a", 0, 0, 0], ["Zr", "1g", 0, 0.5, 0.5], ["Cu", "1d", 0.5, 0, 0.5], ["Cu", "1f", 0.5, 0.5, 0], ["Cu", "2q", 0, 0, 0.3434], ["Cu", "2r", 0, 0.5, 0.1809], ["Cu", "4v", 0.5, 0.2571, 0.2629]], "relaxed_in": "r²SCAN", "starting_structure": "a calculated one from the Alexandria database"}, "ground_state": {"method": "r²SCAN", "program": "dft", "energy_above_hull_meV_per_atom": 44, "magnetic_order": "none"}, "notes_on_the_results": {"notes": ["The free electrons' plasma energy is 4.25 eV (5.4 along a, 3.6 along b and 3.5 along c). The plasmon is given for light polarised along a, where the crystal conducts best. That polarisation's ε₁ first rises through zero at 8.40 eV, but with an ε₂ of 2.1 that is too damped to count as a plasmon. With such a loss a zero counts only if its width is under a fifth of its energy, and this one's width is 2.06 eV. The lowest zero that is sharp, or has little loss, is the plasmon at 11.87 eV.", "For light polarised along a, the ε₂ of the transitions between bands is already over 1 at 0.3 eV, the lowest energy that is looked at, so no onset is given. A clear window, in which it stays under 1 just above the plasmon, is looked for only where the plasmon lies under 5 eV.", "At 633 nm, by axis, ε is −7.8 + 8.4i along a, −4.6 + 17i along b and −3.1 + 14i along c. Depending on the polarisation, it reflects 64% along a, 57% along b and 53% along c, a contrast of 11 points.", "The absorption of a small sphere of it in water has no strong, clear peak between 0.5 and 5 eV, but rises to 75 μm² per μm³ by 5 eV. The sphere's plasmon needs ε₁ near −3.5 and a small ε₂."]}, "run_times": {"this_property": ["r²SCAN single point with independent-particle optics (12 atoms, 336 k-points, 168-point k-mesh for the optics, 180 bands, k·p interpolation between the k-points): 2.9 min on 4 vCPUs (Intel Xeon)."]}}